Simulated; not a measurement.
{"formula": "Y2ScHf3N6", "space_group": "C2/m", "property": "plasma frequency and Fermi velocity", "method": {"name": "r²SCAN", "program": "The DFT code and BoltzTraP2 26.3.1", "known_error": "In our tests on 28 metals, its plasma frequencies missed the measured ones by 13% in the median and were mostly too high, most of all in the magnets Fe and FeSn, at 1.7 and 2.6 times the measured."}, "notes": ["BoltzTraP2 interpolated the bands from 2799 irreducible k-points. The sums over the Fermi surface are at 300 K, without spin–orbit coupling. The plasma frequency is Drude's, unscreened. All electrons are taken to have one mean free path λ, which isn't calculated. Correlations that make electrons heavier are left out."], "structure": {"cell": {"a": 14.326, "b": 3.263, "c": 6.579, "beta": 103.83}, "sites": [["Y", "4i", 0.3348, 0, 0.6696], ["Sc", "2a", 0, 0, 0], ["Hf", "2c", 0, 0, 0.5], ["Hf", "4i", 0.3356, 0, 0.1656], ["N", "4i", 0.1608, 0, 0.5969], ["N", "4i", 0.1676, 0, 0.0676], ["N", "4i", 0.4948, 0, 0.2519]], "relaxed_in": "r²SCAN", "starting_structure": "a calculated one from the Alexandria database"}, "values": {"plasma_frequency_eV": 5.88, "rms_fermi_velocity_1e5_m_per_s": 8.71, "resistivity_times_mean_free_path_1e-16_ohm_m2": 13.0, "lowest_plasma_frequency_eV": 5.57, "highest_plasma_frequency_eV": 6.22, "resistivity_times_mean_free_path_along_best_axis_1e-16_ohm_m2": 11.7, "resistivity_times_mean_free_path_along_worst_axis_1e-16_ohm_m2": 14.2}, "ground_state": {"method": "r²SCAN", "program": "dft", "energy_above_hull_meV_per_atom": 19, "magnetic_order": "none"}, "notes_on_the_results": {"notes": ["The plasma frequency is 6.22 eV at 2° from [10−1], 5.83 at 24° from the normal to the ab plane and 5.57 along b, with a root mean square of 5.88. On their own k-mesh, these sums have 0.22 states per eV and atom at the Fermi level.", "The resistivity times λ is 11.7 × 10⁻¹⁶ Ω m² at 19° from a, 13.2 at 19° from the normal to the ab plane and 14.2 along b, with a harmonic mean of 13.0."]}, "run_times": {"this_property": ["r²SCAN single point with band energies, 8 runs (12 atoms, 288 k-points): from 12 s (bands at 384 k-points) to 30 s (bands at 1,400 k-points) on 16 vCPUs (AMD EPYC), summing to 2.7 min.", "BoltzTraP2, band interpolation and Boltzmann transport, 4 runs (12 atoms, 4 bands): from 9 s (144 irreducible k-points) to 37 s (2,799 irreducible k-points) on 4 vCPUs (AMD EPYC), summing to 66 s.", "Together these used 47 vCPU-minutes."]}}